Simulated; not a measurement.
{"formula": "Co2Ni2Pt5", "space_group": "C2/m", "property": "Bader charges", "method": {"name": "r²SCAN, with Bader's analysis of the density", "program": "our DFT code", "known_error": "In our tests on over 100 crystals, our DFT code's and VASP's mean charges of an element differed by 0.01 e in the median, and by about 0.3 e at most, in perchlorates, where our DFT code's match a calculation with all the electrons."}, "notes": ["A Bader charge is not an oxidation state: in a salt it's usually smaller, and in an alloy it also counts how the atoms share the space.", "Our own script averages the atoms' charges, and gives any maximum of the density on a bond between two like atoms of a non-metal or metalloid to those atoms.", "Electrons between the atoms, as in an electride, count as an atom's unless the density has a maximum there.", "The values leave out spin–orbit coupling.", "The remaining notes are on the crystal's structure and ground state.", "r²SCAN puts the magnetic metals Cr, Fe and Co too low in energy beside many of their compounds, so one that has been made can seem unstable, most of all where that element is among its competing phases.", "r²SCAN can give a metal moments that are too large, or that the real one lacks, and can choose the wrong order."], "values": {"mean_charges_e": {"Co": 0.62, "Ni": 0.38, "Pt": -0.4}, "mean_basin_volumes_Å3": {"Co": 9.9, "Ni": 10.3, "Pt": 16.3}}, "structure": {"cell": {"a": 8.537, "b": 3.727, "c": 8.098, "beta": 108.93}, "sites": [["Co", "4i", 0.3298, 0, 0.1073], ["Ni", "4i", 0.3324, 0, 0.4438], ["Pt", "2a", 0, 0, 0], ["Pt", "4i", 0.0036, 0, 0.3391], ["Pt", "4i", 0.3245, 0, 0.7766]], "relaxed_in": "r²SCAN", "starting_structure": "a calculated one from the Alexandria database"}, "ground_state": {"method": "r²SCAN", "program": "our DFT code", "energy_above_hull_meV_per_atom": 39, "magnetic_order": "ferromagnetic"}, "run_times": {"this_property": ["Our DFT code, r²SCAN single point with Bader charges (9 atoms, 735 k-points, spin-polarised): 80 s on 16 vCPUs (AMD EPYC)."]}}